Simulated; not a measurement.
{"formula": "W2Co3Ni3", "space_group": "R32", "property": "relaxed structure and formation energy", "method": {"name": "r²SCAN", "program": "dft", "known_error": "On magnetic metals in our tests, it missed measured formation enthalpies by 0.08 eV per atom and volumes by 2% on average. Its competing phases and elements may have used any of our builds. Put on one zero, their energies agreed within 0.13 meV per atom in nine of ten, but about one magnetic run in fifty ended in another state."}, "notes": ["A learned potential took the relaxation's first steps, and DFT finished it. No distortion of lower symmetry was looked for, except any that an order of spins or orbitals brings, so the crystal may be unstable against one.", "The values with spin–orbit coupling rest on a further run, with no atom moved and the spins started along c. All the others leave it out.", "The hull is built from a list of measured and predicted phases of these elements, in the same method. Most of those were relaxed by a learned potential and then loosely by DFT, which in a few left the potential's cell as it was.", "In our tests the cohesive energies of 22 transition metals missed by 0.4 eV per atom on average, and a compound carries its elements' errors in proportion.", "The states at the Fermi level are averaged over about 0.1 eV.", "The formation energy is relative to bcc W, ferromagnetic fcc Co (lower in r²SCAN than its usual form) and ferromagnetic fcc Ni.", "Our list of phases has no other structure of this formula, so none was compared.", "r²SCAN puts the magnetic metals Cr, Fe and Co too low in energy beside many of their compounds, so one that has been made can seem unstable, most of all where that element is among its competing phases. In our tests, the formation energies of CoSb, Co₂P, Zr₂Co, HfCo₂, FeGe, FeSi and Cr₃Si lay about 0.1 to 0.2 eV per atom above measured ones, but those of Pt's alloys with Cr or Fe (CrPt₃, FePt, FePt₃ and Fe₃Pt) lay about as far below."], "caution": "Some of these results are doubtful; see the notes after them.", "structure": {"cell": {"a": 6.7, "c": 7.218}, "sites": [["W", "6c", 0, 0, 0.218], ["Co", "9d", 0.2984, 0, 0], ["Ni", "9e", 0.754, 0, 0.5]], "relaxed_in": "r²SCAN", "before_relaxation": {"source": "a calculated one from the Alexandria database", "space_group": "R32", "cell": {"a": 6.772, "c": 7.255}, "sites": [["W", "6c", 0, 0, 0.2173], ["Co", "9d", 0.299, 0, 0], ["Ni", "9e", 0.753, 0, 0.5]]}}, "values": {"formation_energy_eV_per_atom": 0.119, "energy_above_hull_meV_per_atom": 153, "cohesive_energy_eV_per_atom": 5.39, "band_gap_eV": 0.0, "states_at_fermi_level_per_eV_per_atom": 0.63, "unenhanced_sommerfeld_coefficient_mJ_per_K2_per_mol_of_atoms": 1.49, "density_g_per_cm3": 12.79, "volume_Å3_per_atom": 11.69, "magnetic_order": "antiferromagnetic", "kind_of_order_is_decided_in_this_method": true, "net_moment_μB_per_formula_unit": 0.0, "formation_energy_with_spin_orbit_eV_per_atom": 0.127, "band_gap_with_spin_orbit_eV": 0.0, "states_at_fermi_level_with_spin_orbit_per_eV_per_atom": 0.62, "dimensions_of_bonding": 3, "is_polar": false, "nearest_neighbours_Å": {"Co–Ni": 2.3, "W–Co": 2.5}, "neighbours": {"W": "6 Co (3 at 2.50 and 3 at 2.54 Å), 6 Ni (3 at 2.60 and 3 at 2.62 Å) and 1 W at 3.15 Å", "Co": "6 Ni (2 at 2.30, 2 at 2.54 and 2 at 2.96 Å), 2 Co at 2.44 Å and 4 W (2 at 2.50 and 2 at 2.54 Å)", "Ni": "6 Co (2 at 2.30, 2 at 2.54 and 2 at 2.96 Å), 4 W (2 at 2.60 and 2 at 2.62 Å) and 4 Ni (2 at 2.61 and 2 at 2.86 Å)"}, "lowest_mixture_of_other_formulas": [{"formula": "WNi3", "space_group": "Pmmn", "share_of_atoms": 0.5, "formation_energy_eV_per_atom": -0.068, "structure_is_by_analogy": true}, {"formula": "Co", "share_of_atoms": 0.375}, {"formula": "W", "share_of_atoms": 0.125}], "energy_above_that_mixture_meV_per_atom": 153}, "notes_on_the_results": {"notes": ["DFT often gives a metal weak moments that the real one lacks, so this one's may not be real.", "In its magnetic order, a distortion strains the crystal by up to 0.8% and shifts atoms by up to 0.03 Å, which is averaged out in the structure that is given."]}, "run_times": {"relaxation_and_ground_state": ["The learned potential PET-OMat, first guess at the structure, which DFT may not use (8 atoms): 8 s on 4 vCPUs (AMD EPYC).", "r²SCAN single point, 7 runs: from 9 s (8 atoms, 500 k-points, light settings) to 49 s (16 atoms, 6×6×6 k-mesh, spin-polarised, light settings) on 4 vCPUs (Intel Xeon), summing to 3.0 min.", "r²SCAN single point, 7 runs (spin-polarised): from 45 s (16 atoms, 216 k-points, light settings) to 2.1 min (16 atoms, 8×8×8 k-mesh) on 16 vCPUs (Intel Xeon), summing to 7.6 min.", "r²SCAN relaxation (8 atoms, 432 k-points, 5 steps): 20 s on 4 vCPUs (Intel Xeon).", "r²SCAN relaxation, 4 runs (spin-polarised): from 83 s (8 atoms, 500 k-points, 6 steps) to 91 s (16 atoms, 6×6×6 k-mesh, 7 steps) on 16 vCPUs (Intel Xeon), summing to 5.8 min.", "r²SCAN single point with band energies (16 atoms, 8×8×8 k-mesh, bands at 326 k-points, spin-polarised): 3.8 min on 16 vCPUs (Intel Xeon).", "r²SCAN single point with density of states (16 atoms, 105 k-points, 840-point k-mesh for the density of states, spin-polarised): 1.7 min on 16 vCPUs (Intel Xeon).", "r²SCAN+SOC single point with density of states (16 atoms, 105 k-points, 840-point k-mesh for the density of states): 3.2 min on 16 vCPUs (Intel Xeon).", "Together these used 6.1 vCPU-hours."]}}